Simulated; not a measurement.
{"formula": "Fe3OF5", "space_group": "C2/m", "property": "magnetic ground state among collinear orders", "method": {"name": "r²SCAN+U (U = 2.5 eV on Fe)", "program": "dft", "known_error": "On oxides and halides with a U in our tests, it told rightly whether a magnet has a net moment or is an antiferromagnet in 158 of 184, missed measured ordered moments by 0.3 μB on average, and gave an order to 10 of 11 that really have none. Its competing phases and elements may have used any of our builds. Put on one zero, their energies agreed within 0.13 meV per atom in nine of ten, but about one magnetic run in fifty ended in another state."}, "notes": ["The moments are spins alone, and a site's is that within a sphere whose radius is about 0.4 of its atom's shortest bond.", "A label such as Fe1 counts that element's sites, in the structure's order.", "In our tests on five chlorides and bromides, the gap in r²SCAN with a U was up to 1.5 eV too narrow. We have tested no fluoride, whose gap may be several eV too narrow."], "caution": "Some of these results are doubtful; see the notes after them.", "structure": {"cell": {"a": 9.174, "b": 6.738, "c": 7.283, "beta": 109.76}, "sites": [["Fe", "2a", 0, 0, 0], ["Fe", "2c", 0, 0, 0.5], ["Fe", "4i", 0.338, 0, 0.8255], ["Fe", "4i", 0.3562, 0, 0.3468], ["O", "4i", 0.4292, 0, 0.6251], ["F", "4g", 0, 0.2913, 0], ["F", "4i", 0.12, 0, 0.3131], ["F", "4i", 0.2463, 0, 0.047], ["F", "8j", 0.1598, 0.2041, 0.6789]], "relaxed_in": "r²SCAN+U (U = 2.5 eV on Fe)", "starting_structure": "a calculated one from the Alexandria database"}, "values": {"magnetic_order": "ferrimagnetic", "kind_of_order_is_decided_in_this_method": true, "net_moment_μB_per_formula_unit": 1.0, "magnetisation_T": 0.11, "site_moments_μB": {"Fe1": 3.42, "Fe2": -3.46, "Fe3": -3.31, "Fe4": 3.93, "O": 0.28, "F3": 0.04}, "list_of_orders": [{"order": "the ground state's order (spins opposed in none of the Fe4–Fe4 pairs at 2.83 Å, none of the Fe2–Fe3 pairs at 3.22 Å, none of the Fe1–Fe4 pairs at 3.40 Å, all of the Fe3–Fe4 pairs at 3.49 Å, all at 3.59 Å, all of the Fe1–Fe3 pairs at 3.73 Å and all of the Fe3–Fe4 pairs at 3.75 Å)", "energy_meV_per_magnetic_atom": -79}, {"order": "spins opposed in none of the Fe4–Fe4 pairs at 2.83 Å, none of the Fe2–Fe3 pairs at 3.22 Å, all of the Fe1–Fe4 pairs at 3.40 Å, all of the Fe3–Fe4 pairs at 3.49 Å, all at 3.59 Å, none of the Fe1–Fe3 pairs at 3.73 Å and all of the Fe3–Fe4 pairs at 3.75 Å", "energy_meV_per_magnetic_atom": -76}, {"order": "spins opposed in none of the Fe4–Fe4 pairs at 2.83 Å, all of the Fe2–Fe3 pairs at 3.22 Å, all of the Fe1–Fe4 pairs at 3.40 Å, all of the Fe3–Fe4 pairs at 3.49 Å, all at 3.59 Å, 2/3 of the Fe1–Fe3 pairs at 3.73 Å and all of the Fe3–Fe4 pairs at 3.75 Å", "energy_meV_per_magnetic_atom": -71}, {"order": "spins opposed in all of the Fe4–Fe4 pairs at 2.83 Å, half of the Fe2–Fe3 pairs at 3.22 Å, half of the Fe1–Fe4 pairs at 3.40 Å, none of the Fe3–Fe4 pairs at 3.49 Å, all at 3.59 Å, half of the Fe1–Fe3 pairs at 3.73 Å and all of the Fe3–Fe4 pairs at 3.75 Å", "energy_meV_per_magnetic_atom": -47}, {"order": "parallel spins", "energy_meV_per_magnetic_atom": 0}]}, "ground_state": {"method": "r²SCAN+U", "program": "dft", "energy_above_hull_meV_per_atom": 14}, "notes_on_the_results": {"notes": ["By their coarse meshes of k-points, the list's energies can be several meV off.", "Spins are parallel out to 3.39 Å, and opposed in all of the Fe3–Fe4 pairs at 3.44 Å and in all at 3.55 Å.", "This is the lowest state found from 39 collinear starts. The list's distances and energies, per Fe, are from rougher runs with fewer k-points, on the structure relaxed from parallel spins. With the two compared states relaxed and with the full k-points, this state lies 86 meV per Fe below parallel spins. The list leaves out further states, from −70 up.", "The electrons with a U may settle in several states, and this is the lowest that a search found in this cell."]}}